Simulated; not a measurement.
{"material": "amorphous SiO₂/largely crystalline HfO₂ with an oxide layer of 50% Mo and 50% Zr", "family": "dipole layers between amorphous silica and largely crystalline hafnia", "design": {"dopant": "Zr", "codopant": "Mo", "share": 50}, "added_cations_1e14_per_cm2": {"Mo": 3.63, "Zr": 3.63}, "method": "Learned potentials made this structure. NEP89 quenched the two films, and PET-MAD relaxed them, and then, with every mass set to 25 u, melted the middle of the stack at 5000 K, held it at 3200 K for 4.5 ps, cooled it to 1400 K in 9 ps and then to 100 K, and relaxed it. r²SCAN at 500 eV (PAW, Γ point, dipole correction) then relaxed it for up to 12 steps, towards 0.12 eV/Å. Atoms tagged 0 stayed where the potentials put them, and those tagged 2 moved as one body. The undoped stacks' and crystalline oxides' values were calculated beforehand in the DFT code, with the same PAW files. A threshold shift is the vacuum step of a blank, which is the same stack with a layer of HfO₂, less this stack's.", "check_against_measurements": "This method missed its check: for six elements, differences between mean shifts were 0.32 V off, where 0.25 was allowed and predicting no change gives 0.44. That supports a large change's direction, and not its size. The other quantities are unchecked. No measured shift was compared for Mo. No measured shift was compared for Zr.", "limits": "There is no silicon channel, gate metal or fixed charge, and the layer was put at the interface by hand. The potentials have no explicit long-range electrostatics. PET-MAD's energies favour large dipoles more than r²SCAN's do, so it probably exaggerates differences between layers. The slab's free faces can set its gap. The melt's height is fixed by an assumed volume for each oxide, which the added thickness mostly repeats.", "note": "This is one small glass. Its step scatters from glass to glass by 0.6 to 1.2 V, depending on the layer, so only the mean of many is a prediction. A state's shares are as the DFT code divides it among the atoms, and another division would give other shares.", "zero_of_the_shifts": "The blank only adds HfO₂ to HfO₂, which should shift nothing, yet its vacuum step lies 0.26 ± 0.05 V from that of the stack with no layer, for an unknown cause. So the zero of these shifts is unsure by about that much, and those from the blank were mostly more negative than the measured ones. This layer's mean shift is negative from the blank and positive from the stack with no layer, so the calculation doesn't show which way it moves a threshold.", "threshold_shift_of_all_cells_V": {"mean": -0.153, "standard_error": 0.071, "cells": 123, "mean_from_the_stack_with_no_layer": 0.115}, "r2SCAN": {"vacuum_step_hafnia_less_silica_eV": -1.485, "slab_gap_eV": 1.672, "highest_filled_state_shares": {"O": 0.95, "Si": 0.0, "Hf": 0.05, "Mo": 0.0, "Zr": 0.0}, "lowest_empty_state_shares": {"O": 0.32, "Si": 0.0, "Hf": 0.03, "Mo": 0.64, "Zr": 0.0}, "threshold_shift_V": 0.12, "largest_force_left_eV_per_angstrom": 0.102, "dopants": {"Mo": {"effective_coordination_number": 4.25, "oxygen_bond_angstrom": 1.812, "share_of_its_oxygens_on_Si": 0.22, "share_of_its_oxygens_on_Hf": 0.5}, "Zr": {"effective_coordination_number": 4.66, "oxygen_bond_angstrom": 2.03, "share_of_its_oxygens_on_Si": 0.42, "share_of_its_oxygens_on_Hf": 0.37}}, "Si_O_Si_bridges": 41, "oxygens_on_one_Si": 14, "O_O_bonds": 0}, "structure_from_the_learned_potentials": {"cell_angstrom": [10.5, 10.5, 30.0], "elements": "O O O O O Si Si O Si Si Si Si O O O O O O Si O O O Si O Si Si O Si Si O O O O O O Si O O O O Si O O O O Si Si Si O O O Si Si Si O O O O O O O Si O O O Si O O Si Si O O Hf O O O Hf Hf O O O O Hf O O Hf O O Hf O Hf O O O Hf O O O O O Hf Hf O O O O O O O Hf O O O O O O O Hf Hf Hf Hf O O O O O Hf O O Hf Hf O O Hf Hf O O Hf Hf O Hf Hf O O O O O O Mo O O O O Mo O Zr O O O Zr O Mo O Zr O O Mo O Zr O O O", "tags": "0001110111010010110000111011001110100011000101001010110000100111100011111221121121211121112222111222211222222112111211222111222222121121121112211111111111111111111111111111", "positions_angstrom": [[0.65, 7.372, 8.786], [7.923, 1.244, 9.015], [8.606, 9.774, 6.002], [10.056, 2.138, 13.537], [5.084, 5.111, 12.122], [8.114, 6.516, 10.067], [7.054, 9.508, 6.444], [7.176, 6.056, 11.3], [8.045, 2.878, 9.44], [9.01, 1.7, 14.69], [3.577, 5.791, 7.377], [4.559, 9.434, 14.062], [9.646, 9.429, 8.309], [1.666, 3.479, 5.45], [8.873, 7.944, 10.37], [0.365, 2.667, 7.548], [0.209, 4.685, 12.318], [0.917, 4.264, 9.79], [6.63, 6.561, 7.18], [2.725, 1.775, 7.071], [2.504, 6.864, 6.777], [7.392, 6.573, 8.624], [0.836, 1.31, 12.994], [1.19, 1.75, 11.472], [4.741, 0.408, 11.436], [6.426, 0.661, 8.752], [5.428, 8.129, 14.354], [10.195, 4.332, 10.802], [10.016, 9.482, 6.741], [9.395, 3.806, 5.677], [9.285, 3.002, 10.498], [9.326, 5.492, 10.105], [7.051, 3.779, 12.956], [0.58, 0.2, 6.558], [4.687, 9.648, 12.464], [1.262, 1.297, 7.561], [8.175, 3.65, 7.99], [7.003, 2.709, 5.75], [5.115, 1.72, 12.262], [3.259, 0.386, 10.843], [0.353, 3.848, 6.401], [1.536, 0.612, 8.99], [5.041, 6.431, 7.468], [6.79, 3.624, 10.283], [3.737, 4.37, 6.631], [3.652, 4.686, 12.716], [5.783, 1.675, 6.06], [3.136, 2.977, 6.066], [1.066, 2.964, 16.234], [4.432, 2.27, 5.333], [0.516, 10.26, 13.239], [7.929, 3.869, 6.403], [2.502, 4.228, 9.827], [2.202, 1.393, 10.234], [6.676, 9.743, 8.017], [6.801, 7.912, 6.275], [5.627, 1.62, 7.694], [6.175, 0.134, 5.618], [2.923, 4.249, 11.362], [0.434, 5.36, 7.018], [0.163, 8.031, 6.324], [10.22, 8.511, 9.502], [0.431, 9.201, 10.737], [7.102, 4.731, 17.389], [3.862, 3.594, 13.941], [0.928, 6.899, 7.231], [2.892, 5.455, 8.808], [7.207, 5.324, 6.293], [6.547, 4.567, 11.644], [0.987, 5.652, 13.446], [2.905, 2.686, 9.508], [2.618, 5.808, 13.252], [8.66, 2.492, 20.41], [1.6, 0.211, 22.654], [10.344, 8.316, 24.664], [8.62, 7.278, 19.176], [3.905, 8.114, 19.204], [3.347, 1.627, 23.138], [9.047, 2.087, 18.551], [9.941, 4.175, 20.45], [6.849, 0.258, 24.609], [3.457, 9.556, 20.533], [10.345, 6.876, 23.141], [7.444, 8.033, 16.585], [7.044, 0.143, 17.519], [8.47, 5.74, 20.551], [5.096, 7.99, 22.851], [3.358, 1.517, 20.976], [1.618, 0.135, 20.586], [4.709, 1.312, 18.785], [5.097, 9.464, 24.239], [8.608, 5.462, 22.655], [3.346, 0.258, 24.611], [8.593, 7.988, 22.853], [3.178, 2.688, 19.238], [3.247, 4.442, 16.375], [9.54, 9.586, 18.323], [6.843, 8.316, 24.667], [5.096, 2.742, 22.847], [6.848, 5.507, 24.61], [5.097, 4.213, 24.238], [1.302, 5.034, 20.428], [4.071, 9.24, 17.265], [10.349, 5.507, 24.614], [3.347, 5.508, 24.612], [3.347, 8.318, 24.665], [8.608, 0.21, 22.655], [1.599, 5.46, 22.655], [10.349, 0.256, 24.612], [1.446, 5.381, 17.004], [5.821, 2.559, 15.931], [8.597, 2.739, 22.852], [3.645, 6.723, 20.714], [5.817, 9.132, 19.509], [1.58, 1.247, 18.875], [1.596, 7.989, 22.854], [0.379, 7.121, 13.192], [5.142, 5.253, 20.494], [3.345, 6.878, 23.14], [6.844, 6.878, 23.141], [1.597, 9.463, 24.24], [3.242, 4.138, 20.701], [9.628, 0.788, 15.842], [10.367, 1.509, 21.041], [5.101, 0.215, 22.654], [10.348, 3.066, 24.662], [8.597, 9.462, 24.24], [6.845, 3.068, 24.664], [1.599, 2.739, 22.851], [1.599, 4.212, 24.24], [0.077, 7.999, 19.337], [3.349, 3.067, 24.664], [6.7, 6.568, 21.079], [7.542, 8.892, 18.288], [6.846, 1.629, 23.139], [10.397, 6.625, 21.02], [0.318, 9.228, 20.772], [8.6, 4.212, 24.239], [5.173, 0.325, 20.498], [4.724, 4.058, 18.639], [7.223, 7.575, 14.726], [10.348, 1.626, 23.138], [5.098, 5.463, 22.653], [1.74, 3.986, 18.623], [5.435, 6.497, 18.734], [0.86, 5.122, 14.965], [3.336, 1.744, 16.534], [5.518, 5.928, 15.831], [8.443, 4.687, 16.316], [9.846, 5.154, 17.273], [1.952, 8.737, 18.589], [7.65, 1.169, 14.057], [6.878, 1.412, 20.946], [2.386, 8.888, 16.488], [8.63, 3.095, 15.526], [6.025, 2.315, 13.919], [3.317, 6.572, 17.55], [8.334, 8.566, 13.503], [1.091, 6.299, 18.872], [10.307, 0.868, 17.684], [7.244, 4.14, 20.33], [2.588, 2.827, 15.412], [2.076, 1.737, 14.001], [5.389, 0.876, 16.827], [1.3, 7.466, 16.343], [8.181, 5.778, 14.938], [4.767, 5.443, 17.289], [1.401, 10.29, 16.507], [10.06, 8.713, 12.509], [5.078, 0.281, 14.822], [3.085, 9.062, 14.753], [5.722, 0.309, 10.152]]}, "structure_after_r2SCAN": {"cell_angstrom": [10.5, 10.5, 30.0], "elements": "O O O O O Si Si O Si Si Si Si O O O O O O Si O O O Si O Si Si O Si Si O O O O O O Si O O O O Si O O O O Si Si Si O O O Si Si Si O O O O O O O Si O O O Si O O Si Si O O Hf O O O Hf Hf O O O O Hf O O Hf O O Hf O Hf O O O Hf O O O O O Hf Hf O O O O O O O Hf O O O O O O O Hf Hf Hf Hf O O O O O Hf O O Hf Hf O O Hf Hf O O Hf Hf O Hf Hf O O O O O O Mo O O O O Mo O Zr O O O Zr O Mo O Zr O O Mo O Zr O O O", "tags": "0001110111010010110000111011001110100011000101001010110000100111100011111221121121211121112222111222211222222112111211222111222222121121121112211111111111111111111111111111", "positions_angstrom": [[0.65, 7.372, 8.786], [7.923, 1.244, 9.015], [8.606, 9.774, 6.002], [10.083, 2.276, 13.333], [5.11, 5.246, 11.815], [8.198, 6.543, 10.015], [7.054, 9.508, 6.444], [7.336, 6.074, 11.286], [8.054, 2.88, 9.424], [9.07, 1.836, 14.514], [3.577, 5.791, 7.377], [4.746, 9.494, 13.966], [9.646, 9.429, 8.309], [1.666, 3.479, 5.45], [8.917, 7.968, 10.339], [0.365, 2.667, 7.548], [0.296, 4.829, 12.197], [0.956, 4.17, 9.717], [6.63, 6.561, 7.18], [2.725, 1.775, 7.071], [2.504, 6.864, 6.777], [7.392, 6.573, 8.624], [0.887, 1.455, 12.87], [1.203, 1.826, 11.337], [4.743, 0.463, 11.403], [6.426, 0.661, 8.752], [5.603, 8.188, 14.262], [10.241, 4.369, 10.714], [10.016, 9.482, 6.741], [9.395, 3.806, 5.677], [9.278, 3.059, 10.494], [9.418, 5.525, 9.958], [7.028, 3.913, 12.89], [0.58, 0.2, 6.558], [4.818, 9.678, 12.375], [1.262, 1.297, 7.561], [8.175, 3.65, 7.99], [7.003, 2.709, 5.75], [5.026, 1.814, 12.204], [3.254, 0.367, 10.836], [0.353, 3.848, 6.401], [1.536, 0.612, 8.99], [5.041, 6.431, 7.468], [6.795, 3.64, 10.223], [3.737, 4.37, 6.631], [3.728, 4.864, 12.518], [5.783, 1.675, 6.06], [3.136, 2.977, 6.066], [1.138, 2.986, 16.188], [4.432, 2.27, 5.333], [0.671, 10.405, 13.202], [7.929, 3.869, 6.403], [2.54, 4.188, 9.783], [2.259, 1.405, 10.179], [6.676, 9.743, 8.017], [6.801, 7.912, 6.275], [5.627, 1.62, 7.694], [6.175, 0.134, 5.618], [2.925, 4.17, 11.331], [0.434, 5.36, 7.018], [0.163, 8.031, 6.324], [10.249, 8.526, 9.496], [0.508, 9.197, 10.72], [7.447, 4.971, 17.299], [3.94, 3.905, 13.833], [0.928, 6.899, 7.231], [2.892, 5.455, 8.808], [7.207, 5.324, 6.293], [6.587, 4.639, 11.53], [1.158, 5.76, 13.276], [3.008, 2.666, 9.448], [2.722, 6.084, 12.878], [8.938, 2.886, 20.147], [1.892, 0.647, 22.411], [10.637, 8.752, 24.421], [8.913, 7.642, 18.923], [4.21, 8.519, 18.99], [3.64, 2.064, 22.895], [9.334, 2.499, 18.285], [10.194, 4.572, 20.235], [7.141, 0.694, 24.366], [3.73, 9.977, 20.266], [10.638, 7.312, 22.898], [7.679, 8.346, 16.399], [7.273, 0.485, 17.295], [8.743, 6.136, 20.317], [5.388, 8.427, 22.608], [3.641, 1.934, 20.754], [1.874, 0.567, 20.361], [4.93, 1.679, 18.562], [5.389, 9.9, 23.996], [8.9, 5.898, 22.412], [3.639, 0.694, 24.367], [8.886, 8.424, 22.61], [3.45, 3.083, 19.041], [3.448, 4.661, 16.33], [9.832, 9.978, 18.105], [7.135, 8.753, 24.424], [5.389, 3.178, 22.604], [7.14, 5.943, 24.367], [5.389, 4.649, 23.995], [1.561, 5.419, 20.25], [4.299, 9.573, 17.056], [10.642, 5.943, 24.371], [3.639, 5.945, 24.369], [3.64, 8.754, 24.422], [8.9, 0.647, 22.412], [1.891, 5.897, 22.412], [10.641, 0.692, 24.369], [1.706, 5.715, 16.882], [5.971, 2.715, 15.77], [8.889, 3.175, 22.609], [3.954, 7.146, 20.502], [6.106, 9.517, 19.296], [1.886, 1.604, 18.619], [1.888, 8.425, 22.611], [0.427, 7.19, 13.32], [5.441, 5.645, 20.284], [3.638, 7.314, 22.896], [7.137, 7.314, 22.898], [1.889, 9.899, 23.997], [3.533, 4.552, 20.496], [9.755, 0.933, 15.631], [10.662, 1.929, 20.787], [5.394, 0.651, 22.411], [10.641, 3.502, 24.419], [8.89, 9.898, 23.997], [7.137, 3.504, 24.42], [1.892, 3.175, 22.607], [1.892, 4.648, 23.996], [0.349, 8.387, 19.101], [3.641, 3.503, 24.421], [6.984, 6.991, 20.824], [7.86, 9.282, 18.06], [7.138, 2.065, 22.896], [10.668, 7.033, 20.787], [0.631, 9.62, 20.52], [8.892, 4.649, 23.996], [5.457, 0.718, 20.264], [5.026, 4.398, 18.454], [7.415, 7.68, 14.626], [10.64, 2.062, 22.895], [5.39, 5.9, 22.41], [1.958, 4.342, 18.485], [5.658, 6.835, 18.459], [1.334, 5.06, 14.756], [3.542, 2.042, 16.115], [5.822, 6.019, 15.645], [8.725, 4.819, 16.184], [10.18, 5.342, 17.05], [2.243, 9.04, 18.348], [7.722, 1.297, 13.87], [7.161, 1.815, 20.692], [2.55, 9.118, 16.344], [8.734, 3.233, 15.348], [6.07, 2.4, 13.8], [3.564, 6.95, 17.212], [8.444, 8.718, 13.374], [1.387, 6.669, 18.688], [10.609, 1.296, 17.381], [7.499, 4.543, 20.123], [2.599, 3.135, 15.188], [2.111, 2.047, 13.796], [5.529, 1.035, 16.664], [1.381, 7.732, 16.201], [8.487, 5.94, 14.832], [4.952, 5.721, 17.089], [1.623, 10.551, 16.26], [10.225, 8.82, 12.529], [5.26, 0.361, 14.683], [3.262, 9.15, 14.619], [5.73, 0.353, 10.143]]}, "run_times": ["melt and quench of 2 cells with the learned potential PET-MAD, 64 runs (172 atoms): 2,144 to 6,633 s each on 4 vCPUs (AMD EPYC, Intel Xeon).", "r²SCAN relaxation, 127 runs (172 atoms): 118 to 975 s each on 16 vCPUs (AMD EPYC, Intel Xeon).", "HSE06 single point, 4 runs (172 atoms): 532 to 841 s each on 16 vCPUs (AMD EPYC)."]}